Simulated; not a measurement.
{"property": "capture of carriers at a defect's level", "host": "zinc-blende GaAs", "formula": "GaAs", "space_group": "F-43m", "defect": "Rh on a site of Ga", "symbol": "Rh_Ga", "level": "(+1/0)", "series": ["Capture at the levels of Rh_Ga in zinc-blende GaAs", "Capture at the (+1/0) level of Rh_Ga in zinc-blende GaAs, alone and with a neighbouring defect", "Capture at the (+1/0) level of defects on a site of Ga in zinc-blende GaAs", "Capture at the (+1/0) level of Rh on a cation's site, in several hosts"], "method": "Every value is calculated by DFT, and not measured, in our plane-wave PAW DFT code. Each is under its method's name: the screened hybrid HSE06; DD-r²SCAN, which is r²SCAN with a share of 1/ε∞ = 0.086 of unscreened exact exchange; the middle-range hybrid HISS; or plain r²SCAN, whose gap is too narrow. The cell has 216 sites, on r²SCAN's lattice, with one mean-value k-point and smooth cutoffs centred on 360 eV (HSE06 and HISS) and 450 eV (DD-r²SCAN and r²SCAN). The defect's runs and the band edges take large frozen cores for As. Each charge's start came from a search of many sites, shapes and spins in r²SCAN and HSE06. HSE06 relaxed those starts. To find two states that a downhill path joins, one charge's structure is then given the other charge and relaxed. Each method relaxed both states at those spins, and followed each along the line through the minima, with closed shells kept unpolarised. Lower electronic states were searched for at both minima's structures, and not at the other points. The points take a looser SCF tolerance than the default, which moved a test's energy by under 0.2 meV. Where the carrier leaves its orbital on the defect, the difference of the two curves is extended as a straight line. Levels have Kumagai and Oba's correction (Phys. Rev. B 89, 195205), and count from that method's own band edges. The ions beyond the cell are added, as a second vibration that a point charge displaces, to the relaxation energies, Huang–Rhys factors, light, barriers and cross-sections. Cross-sections follow Alkauskas, Yan and Van de Walle (Phys. Rev. B 90, 075202), on each method's anharmonic curves. All take HSE06's electron–phonon coupling with the bands within 26 meV of the edge, uncorrected for the cell's charge, and a point charge's Sommerfeld factor at HSE06's harmonic mean mass. That analysis is by our own code. There is no spin–orbit coupling, dispersion term, vibrational entropy or narrowing of the gap by vibrations.", "lab_check": {"result": "This kind missed most of the marks that were set before it was compared with measurements. Only its levels passed. The figures are HSE06's, mostly for Si, Ge and GaN, and no gate oxide or silicon nitride was checked.", "levels": "Passed in HSE06 and DD-r²SCAN, and missed in the other two. 55 of 57 were found, and missed by 0.13 eV on average (10% of the gap), and by up to 0.67. DD-r²SCAN's missed by 0.13, HISS's by 0.18 and r²SCAN's by 0.28. Differences within a host missed by 0.14 eV, which is 90% of their mean size, though those over 0.2 eV had the right sign in 93% of pairs. The only three in oxides (Ga₂O₃ and ZnO) were all about 0.4 eV too shallow (34 to 71% of their depth). HSE06's gaps of GaN and AlN are 8% too narrow, and the other hybrids' 5 to 16% too wide. Oxides' gaps may be further off.", "relaxation_energies": "Missed. 20 were too large by 0.17 eV on average (53% of the measured mean), as an offset and not a factor, and the other hybrids' were larger still. In GaN about 0.07 eV of that comes from how the measured ones are defined. Changes within a host were good to 28%, and those over 0.1 eV had the right sign in 96% of pairs. Ten phonon energies were 37% too low, largely as they leave out the ions beyond the cell.", "light": "Missed. All 16 energies were too low, by 0.45 eV on average (17%; DD-r²SCAN's missed by 12% and HISS's by 11%) and by up to 1.3 in ZnO, though changes over 0.2 eV within a host all had the right sign. Ten widths in GaN were within 11% on average, but their order was unreliable.", "cross_sections": "Missed badly. 30 of 44 got a value. The 16 that release under three times their relaxation energy were off by a median factor of 10, and by up to 10⁵. The other 14 were off by a median factor of about 6,000, and by up to 10¹⁰ or more, nearly all too low, as were all 7 at attractive centres.", "barriers": "Missed. The cross-sections' own had a value for only 11, which missed by 0.02 eV on average, or as much as their size. Of the 16 classical barriers on the curves, 8 were under 0.1 eV, and the rest were 0.12 to 2.3 eV. So a high barrier or a small cross-section here doesn't show that the real capture is slow."}, "known_error": "A random sample, of 69 levels of 25 defects, was repeated in HSE06 in a cell about twice as large, at one k-point. In gaps over 2 eV the levels moved by 0.3% of the gap on average, the relaxation energies by 1.5% of their mean and the barriers by 5% of theirs. In narrower gaps those were 1.3%, 7% and 27%, the last mostly in a few cases. Cross-sections typically moved under twofold, but at worst by over 10⁵ (in Ge). By the later, fuller set of those repeats, about one in nine distances between the minima, and one in seven Huang–Rhys factors, moved by 10% or more. Searching 26 crossings in all coordinates changed their barriers by about 20% of their mean, and lowered 5 by over 0.1 eV. In a small cell, VASP's HSE06 repeated 172 sums of the two relaxation energies to 0.3% of their mean in the wider gaps, and to 0.5% in the narrower. In one more it ended in another electronic state, and was 55% higher. A barrier that rests on an extended curve is rough. Searching 47 defects again, with three times the random moves, found a state that was over 0.1 eV lower at 5 of their 154 stable charges (3%), all in oxides.", "definitions": "Q is the mass-weighted distance along the straight line from the higher charge's minimum (x = 0) to the lower's (x = 1). A charge's relaxation energy is its energy at the other's structure above its own minimum. Its phonon energy is from the cell's curvature along Q about that minimum, and its Huang–Rhys factor counts the phonons in its relaxation. A barrier on the curves is the least classical energy at which the two states meet, with the carrier at its band's edge. Tunnelling or a crossing off the line can make a real activation energy far lower, and a repulsive centre's field adds to it. Marcus's is (released − λ)²/4λ, for the mean relaxation energy λ, where the two are within twofold. A capture is inverted if it releases more than the final charge's relaxation energy. Light's energies are vertical ones, between the level and that band's edge. They're given where they lie in the gap and both charges keep the carrier on the defect, and don't show that it glows. A width is at half height, for a Gaussian. It takes one vibration along the line for all those in the cell, and so is narrower than they would give wherever soft and stiff ones both take part. A cross-section is for direct capture by many phonons alone, into one final structure, and is the coefficient over √(3kT/m), with the density-of-states mass. It leaves out capture through excited or hydrogen-like states, other vibrations, Auger capture and light, so a real one can be far larger. The carrier is taken to be in its band, though many oxides trap holes by themselves. A host's atom between the sites, with an empty site beside it, has sometimes just swung aside by about 1 Å, with its bonds whole. A small v is a vacancy.", "notes_with_values_in_HSE06_unless_they_name_another_method": ["Some of these results are doubtful; see the notes after them."], "band_gap_eV": {"HSE06": 1.35, "DD-r²SCAN": 1.35, "HISS": 1.72, "r²SCAN": 0.96}, "level_above_valence_band_eV": {"HSE06": 0.37, "DD-r²SCAN": 0.41, "HISS": 0.36, "r²SCAN": 0.32}, "distance_between_the_minima_u½Å": {"HSE06": 2.54, "DD-r²SCAN": 2.28, "HISS": 2.49, "r²SCAN": 2.18}, "longest_move_of_an_atom_Å": {"HSE06": 0.11, "DD-r²SCAN": 0.1, "HISS": 0.12, "r²SCAN": 0.1}, "part_of_each_relaxation_energy_from_ions_beyond_the_cell_eV": 0.01, "states": [{"charge": 1, "net_spin_μB": 1, "structure_in_HSE06": "One Rh lies on a 4-fold site of Ga, with 4 As at 2.37 to 2.41 Å.", "relaxation_energy_eV": {"HSE06": 0.14, "DD-r²SCAN": 0.12, "HISS": 0.16, "r²SCAN": 0.1}, "phonon_energy_meV": {"HSE06": 13, "DD-r²SCAN": 13, "HISS": 14, "r²SCAN": 13}, "Huang_Rhys_factor": {"HSE06": 10.0, "DD-r²SCAN": 8.6, "HISS": 11.0, "r²SCAN": 7.5}}, {"charge": 0, "net_spin_μB": 2, "structure_in_HSE06": "One Rh lies on a 4-fold site of Ga, with 4 As at 2.38 to 2.42 Å.", "relaxation_energy_eV": {"HSE06": 0.15, "DD-r²SCAN": 0.13, "HISS": 0.17, "r²SCAN": 0.11}, "phonon_energy_meV": {"HSE06": 13, "DD-r²SCAN": 14, "HISS": 15, "r²SCAN": 13}, "Huang_Rhys_factor": {"HSE06": 10.0, "DD-r²SCAN": 8.8, "HISS": 11.0, "r²SCAN": 7.7}}], "electron_capture": {"reaction": "Rh_Ga(+1) + e⁻ → Rh_Ga(0)", "centre": "attractive", "energy_released_eV": {"HSE06": 0.98, "DD-r²SCAN": 0.94, "HISS": 1.36, "r²SCAN": 0.64}, "barrier_rests_on_an_extended_curve_in": "HSE06, DD-r²SCAN, HISS and r²SCAN", "barrier_on_the_curves_eV": {"HSE06": 1.1, "DD-r²SCAN": 1.15, "HISS": 1.83, "r²SCAN": 0.6}, "Marcus's_barrier_eV": {"HSE06": 1.23, "DD-r²SCAN": 1.31, "HISS": 2.17, "r²SCAN": 0.66}, "emitted_light_eV": {"HSE06": 0.83, "DD-r²SCAN": 0.81, "HISS": 1.19, "r²SCAN": 0.53}, "its_width_at_0_K_eV": {"HSE06": 0.11, "DD-r²SCAN": 0.11, "HISS": 0.12, "r²SCAN": 0.1}, "absorbed_light_that_frees_the_carrier_eV": {"HSE06": 1.11, "DD-r²SCAN": 1.06, "HISS": 1.52, "r²SCAN": 0.74}, "doubts_on_the_cross_section": "In HSE06 the capture releases over three times its relaxation energy, where one vibration gives far too little, and other routes usually take over. The coupling along the line is very weak, as it is where symmetry forbids it, so other vibrations, or a band just past the edge, may carry the capture. An attractive centre often captures much faster through its hydrogen-like states.", "direct_multiphonon_cross_section_at_300_K_cm²": {"HSE06": "under 1e-24", "DD-r²SCAN": "under 1e-24", "HISS": "under 1e-24", "r²SCAN": "under 1e-24"}, "in_HSE06": {"coupling_eV_per_u½Å": 0.0001, "coupling_taken_at": "Rh_Ga(0)", "Sommerfeld_factor_at_300_K": 3.2}}, "hole_capture": {"reaction": "Rh_Ga(0) + h⁺ → Rh_Ga(+1)", "centre": "neutral", "energy_released_eV": {"HSE06": 0.37, "DD-r²SCAN": 0.41, "HISS": 0.36, "r²SCAN": 0.32}, "barrier_rests_on_an_extended_curve_in": "HSE06, DD-r²SCAN, HISS and r²SCAN", "barrier_on_the_curves_eV": {"HSE06": 0.11, "DD-r²SCAN": 0.19, "HISS": 0.07, "r²SCAN": 0.12}, "Marcus's_barrier_eV": {"HSE06": 0.1, "DD-r²SCAN": 0.16, "HISS": 0.06, "r²SCAN": 0.1}, "emitted_light_eV": {"HSE06": 0.24, "DD-r²SCAN": 0.29, "HISS": 0.2, "r²SCAN": 0.21}, "its_width_at_0_K_eV": {"HSE06": 0.11, "DD-r²SCAN": 0.1, "HISS": 0.12, "r²SCAN": 0.09}, "absorbed_light_that_frees_the_carrier_eV": {"HSE06": 0.52, "DD-r²SCAN": 0.54, "HISS": 0.53, "r²SCAN": 0.43}, "direct_multiphonon_cross_section_at_300_K_cm²": {"HSE06": 1.1e-15, "DD-r²SCAN": 1.1e-16, "HISS": 3.7e-15, "r²SCAN": 8.7e-16}, "its_range_among_the_hybrids_in_decades": 1.5, "in_HSE06": {"coupling_eV_per_u½Å": 0.014, "coupling_taken_at": "Rh_Ga(+1)", "Sommerfeld_factor_at_300_K": 1.0, "coefficient_at_300_K_cm³_per_s": 1.7e-08, "cross_section_cm²": {"150 K": 1.8e-16, "450 K": 2.6e-15}, "its_activation_energy_near_300_K_eV": 0.06}}, "agreement_between_methods": {"the_level_lies": {"in the gap's lower half": "HSE06, DD-r²SCAN, HISS and r²SCAN"}, "the_lower_barrier_on_the_curves_is": {"the hole's": "HSE06, DD-r²SCAN, HISS and r²SCAN"}, "the_electron's_capture_is": {"inverted": "HSE06, DD-r²SCAN, HISS and r²SCAN"}, "the_hole's_capture_is": {"inverted": "HSE06, DD-r²SCAN, HISS and r²SCAN"}, "range_of_λ_among_the_hybrids_as_percent_of_its_mean": 28}, "atoms_in_HSE06": {"orbital_that_takes_the_carrier": "By Löwdin's projections at x = 0.5 and one k-point, which can make like atoms differ, it has 26% on Rh1 (mostly d), 17% on As1 (mostly p) and 17% on As2 (mostly p), and 9% on the half of the atoms that is furthest from the defect.", "bonds_and_near_distances_that_change_most_Å_from_+1_to_0": ["Ga1–As2 2.508 → 2.444", "As1–Ga3 2.508 → 2.444", "As2–Rh1 2.374 → 2.401", "As1–Rh1 2.374 → 2.401", "Ga2–As2 2.508 → 2.486", "As1–Ga4 2.473 → 2.452"], "columns": "atom | place at x = 0, in Å from the defect's middle | move to x = 1, in Å | moments at x = 0 and 1, in μB | Bader charges likewise", "nearest_atoms": ["Rh1 | 0.00 0.00 0.00 | 0.01 -0.07 0.01 | 0.44 0.95 | -0.14 -0.09", "As1 | 1.41 -1.41 -1.29 | 0.08 0.04 -0.07 | 0.03 0.14 | -0.49 -0.59", "As2 | -1.28 -1.41 1.41 | -0.07 0.04 0.07 | 0.03 0.14 | -0.49 -0.59", "As3 | 1.41 1.28 1.41 | -0.01 -0.01 -0.02 | 0.03 0.04 | -0.49 -0.49", "As4 | -1.39 1.39 -1.39 | 0.02 -0.02 0.03 | 0.18 0.17 | -0.62 -0.63", "Ga1 | -2.78 0.00 2.84 | -0.05 -0.03 0.05 | 0.00 0.03 | 0.79 0.80", "Ga2 | -2.78 -2.84 -0.01 | 0.01 0.03 0.04 | 0.00 0.00 | 0.79 0.80", "Ga3 | 2.84 0.00 -2.79 | 0.05 -0.03 -0.05 | 0.00 0.03 | 0.79 0.80", "Ga4 | 2.88 -2.88 0.06 | 0.00 0.02 -0.04 | 0.03 0.03 | 0.80 0.80"]}, "curves_in_HSE06": {"columns": "x | Q in u½Å | the cell's energy in eV above its own minimum, of Rh_Ga(+1) | of Rh_Ga(0). Brackets mark a point that the curve leaves out, as one charge's electrons are changing their state there or before it, and a dash one that wasn't obtained.", "points": ["-4.87 | -12.34 | 2.559 | –", "-3.47 | -8.79 | 1.377 | –", "-2.23 | -5.65 | 0.590 | –", "-1.06 | -2.70 | 0.138 | (0.310)", "0.00 | 0.00 | 0.000 | 0.131", "0.25 | 0.63 | 0.008 | 0.074", "0.50 | 1.27 | 0.031 | 0.033", "0.75 | 1.90 | 0.069 | 0.008", "1.00 | 2.54 | 0.123 | 0.000", "2.02 | 5.13 | (0.404) | 0.146", "3.06 | 7.77 | – | 0.611", "4.10 | 10.39 | – | 1.404", "5.18 | 13.15 | – | 2.553"]}, "host_crystal": {"primitive_cell_Å": ["2.8340 -2.8341 0.0000", "-2.8340 0.0000 -2.8340", "2.8340 2.8341 0.0000"], "supercell_matrix": [[3, 6, 3], [3, 0, 3], [3, 0, -3]], "nearest_image_Å": 17, "means_over_directions_in_r²SCAN": {"optical_permittivity": 11.67, "static_permittivity": 13.6, "mean_longitudinal_optical_phonon_meV": 36}, "masses_of_one_band_and_valley_in_HSE06": {"electron": {"density_of_states": 0.061, "harmonic_mean": 0.061}, "hole": {"density_of_states": 0.58, "harmonic_mean": 0.13}}}, "notes_on_the_results": {"notes_with_values_in_HSE06_unless_they_name_another_method": ["In the search for starts Rh_Ga(0) had another spin within 0.1 eV, so its spin is undecided.", "In this host bonds that should be equal can come out slightly unequal. "]}, "run_times": ["HSE06 relaxation and search for lower electronic states in our DFT code, 3 runs (216 atoms): 41 to 69 s each on one H100.", "HSE06 in our DFT code: both charges' relaxations, the points of both curves, and the searches for lower electronic states (216 atoms): 516 s on one H100.", "HSE06 relaxation of the perfect supercell, and band edges in the primitive cell, in our DFT code (216 atoms): 17 s on one H200.", "HSE06 electron–phonon couplings with the band edges in our DFT code (216 atoms): 331 s on one H100.", "DD-r²SCAN in our DFT code: both charges' relaxations, the points of both curves, and the searches for lower electronic states (216 atoms): 668 s on one H100.", "DD-r²SCAN relaxation of the perfect supercell, and band edges in the primitive cell, in our DFT code (216 atoms): 23 s on one H100.", "HISS in our DFT code: both charges' relaxations, the points of both curves, and the searches for lower electronic states (216 atoms): 627 s on one H100.", "HISS relaxation of the perfect supercell, and band edges in the primitive cell, in our DFT code (216 atoms): 28 s on one H200.", "r²SCAN in our DFT code: both charges' relaxations, the points of both curves, and the searches for lower electronic states (216 atoms): 3,474 s on 32 vCPUs (AMD EPYC 9755).", "r²SCAN relaxation of the perfect supercell, and band edges in the primitive cell, in our DFT code (216 atoms): 41 s on 32 vCPUs (AMD EPYC)."]}